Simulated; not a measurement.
{"formula": "HfPd6Au", "space_group": "P4/mmm", "property": "electric field gradients and quadrupole couplings", "method": {"name": "r²SCAN", "program": "our DFT code", "known_error": "These runs use's own PAW data, which differ from the ground state's."}, "notes": ["The gradients are for atoms at rest. Vzz is the tensor's principal value of largest size. A coupling is the size of eQVzz/h, for the isotope's tabulated quadrupole moment Q (Stone, IAEA, INDC(NDS)-0833, 2021). A site's number counts its element's sites in the structure's order.", "Spin–orbit coupling is left out, which can move the gradients at and beside Hf and Au. In our tests it moved some heavy elements' by next to nothing, and Bi's in Bi₂Se₃ by over half."], "caution": "Some of these results are doubtful; see the notes after them.", "values": {"sites": {"Hf": {"Vzz_1e21_V_per_m2": -9.03, "asymmetry": 0.0, "isotope": "177Hf", "quadrupole_coupling_size_MHz": 736, "highest_NQR_line_MHz": 158}, "Pd1": {"Vzz_1e21_V_per_m2": 10.2, "asymmetry": 0.24, "isotope": "105Pd", "quadrupole_coupling_size_MHz": 163, "highest_NQR_line_MHz": 48.4}, "Pd2": {"Vzz_1e21_V_per_m2": -4.24, "asymmetry": 0.12, "isotope": "105Pd", "quadrupole_coupling_size_MHz": 67.6, "highest_NQR_line_MHz": 20.2}, "Au": {"Vzz_1e21_V_per_m2": 1.69, "asymmetry": 0.0, "Vzz_axis": "along c", "isotope": "197Au", "quadrupole_coupling_size_MHz": 22.4, "highest_NQR_line_MHz": 11.2}}}, "structure": {"cell": {"a": 5.618, "c": 3.978}, "sites": [["Hf", "1a", 0, 0, 0], ["Pd", "2f", 0, 0.5, 0], ["Pd", "4k", 0.2471, 0.2471, 0.5], ["Au", "1c", 0.5, 0.5, 0]], "relaxed_in": "r²SCAN", "starting_structure": "a calculated one from the Alexandria database"}, "ground_state": {"method": "r²SCAN", "program": "our DFT code", "energy_above_hull_meV_per_atom": 3, "magnetic_order": "none"}, "notes_on_the_results": {"notes": ["By Löwdin's projections in our DFT code, Au's d orbitals hold 9.71 electrons, and dxy + dx²−y² − (dxz + dyz)/2 − dz² is −0.05, with z along the axis of Vzz. These counts move charge from anions to cations, so they compare only between sites with like neighbours, and to about 0.03 electron. A positive imbalance makes Vzz more positive, but uneven p orbitals, which aren't counted, often outweigh it.", "The gradient at Pd1 and Pd2 is what is left of large parts that cancel. In our repeats of gradients over 0.3 × 10²¹ V/m² that passed our other checks, our DFT code's and VASP's sizes differed by over a quarter at 3 of 36 sites of Pd.", "The gradient at Au is less sure than the known error says. Those of linear gold(I) were 11 to 38% too small, and those of square-planar gold(III) up to 1.9 mm/s off, most of all where the measured one is near zero.", "At Hf, Pd1 and Pd2, a coarser mesh of k-points may change the gradient by up to a quarter, or by 0.04 × 10²¹ V/m² where it is small."]}, "run_times": {"this_property": ["Our DFT code, r²SCAN single point with electric field gradients (8 atoms, 3,146 k-points): 2.8 min on 4 vCPUs (Intel Xeon).", "Our DFT code, r²SCAN single point with electric field gradients on a coarser k-mesh as a check (8 atoms, 1,408 k-points): 54 s on 4 vCPUs (Intel Xeon).", "Our DFT code, r²SCAN single point (8 atoms, 686 k-points): 25 s on 4 vCPUs (AMD EPYC).", "Together these used 16 vCPU-minutes."]}}